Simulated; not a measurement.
{"formula": "Tl2ZnVF6", "space_group": "Fm-3m", "property": "magnetic ground state among collinear orders", "method": {"name": "r²SCAN+U (U = 1 eV on V)", "program": "dft", "known_error": "On oxides and halides with a U in our tests, it told rightly whether a magnet has a net moment or is an antiferromagnet in 158 of 184, missed measured ordered moments by 0.3 μB on average, and gave an order to 10 of 11 that really have none. Its competing phases and elements may have used any of our builds. Put on one zero, their energies agreed within 0.13 meV per atom in nine of ten, but about one magnetic run in fifty ended in another state."}, "notes": ["The moments are spins alone, and a site's is that within a sphere whose radius is about 0.4 of its atom's shortest bond.", "The values with spin–orbit coupling rest on a further run, with no atom moved and the spins started along c. All the others leave it out.", "In our tests on five chlorides and bromides, the gap in r²SCAN with a U was up to 1.5 eV too narrow. We have tested no fluoride, whose gap may be several eV too narrow.", "With spin–orbit coupling a gap in r²SCAN+U is usually too narrow, so it needn't be nearer the real one than the gap without."], "caution": "Some of these results are doubtful; see the notes after them.", "structure": {"cell": {"a": 8.312}, "sites": [["Tl", "8c", 0.25, 0.25, 0.25], ["Zn", "4a", 0, 0, 0], ["V", "4b", 0.5, 0.5, 0.5], ["F", "24e", 0.2464, 0, 0]], "relaxed_in": "r²SCAN+U (U = 1 eV on V)", "starting_structure": "a calculated one from the Alexandria database"}, "values": {"magnetic_order": "ferromagnetic", "kind_of_order_is_decided_in_this_method": false, "net_moment_μB_per_formula_unit": 3.0, "magnetisation_T": 0.24, "site_moments_μB": {"V": 2.3}, "with_spin_orbit": {"sizes_of_spin_moments_μB": {"V": 2.3}, "net_spin_moment_μB_per_formula_unit": 3.0}, "without_it_on_the_same_k_points": {"sizes_of_spin_moments_μB": {"V": 2.3}, "net_spin_moment_μB_per_formula_unit": 3.0}, "list_of_orders": [{"order": "parallel spins", "energy_meV_per_magnetic_atom": 0}, {"order": "spins opposed in half of the V–V pairs at 5.88 Å", "energy_meV_per_magnetic_atom": 0.1}, {"order": "spins opposed in 2/3 of the V–V pairs at 5.88 Å", "energy_meV_per_magnetic_atom": 0.2}, {"order": "no moments", "energy_meV_per_magnetic_atom": 3715}]}, "ground_state": {"method": "r²SCAN+U", "program": "dft", "energy_above_hull_meV_per_atom": 2}, "notes_on_the_results": {"notes": ["By their coarse meshes of k-points, the list's energies can be several meV off.", "The lowest orders that were compared lie within 1 meV per magnetic atom of each other, so in this method the crystal would order only below about 10 K, if at all, unless other pairs of spins couple more strongly.", "The magnetic order is undecided, since the lowest states are too close to rank with confidence. One of them has opposed spins and no net moment, and the values are for another.", "This is the lowest state found from four collinear starts. The list's distances and energies, per V, are from rougher runs with fewer k-points, on the structure relaxed from parallel spins. With the full k-points, and relaxed only where that promised a gain, the best other state lies 0.1 meV per V higher. The gap depends on the order: in r²SCAN+U and on the same k-points, another state, with opposed spins and no net moment, has a gap that is 0.09 eV wider. In the list, the state at +3715 is a metal."]}}